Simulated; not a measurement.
{"formula": "Hf6Co7Al16", "space_group": "Fm-3m", "property": "plasma frequency and Fermi velocity", "method": {"name": "r²SCAN", "program": "The DFT code and BoltzTraP2 26.3.1", "known_error": "In our tests on 28 metals, its plasma frequencies missed the measured ones by 13% in the median and were mostly too high, most of all in the magnets Fe and FeSn, at 1.7 and 2.6 times the measured."}, "notes": ["BoltzTraP2 interpolated the bands from 328 irreducible k-points. The sums over the Fermi surface are at 300 K, without spin–orbit coupling. The plasma frequency is Drude's, unscreened. All electrons are taken to have one mean free path λ, which isn't calculated. Correlations that make electrons heavier are left out.", "These are the figures of the magnetic order that is given, and can change much with that order.", "The remaining notes are on the crystal's structure and ground state.", "r²SCAN can give a metal moments that are too large, or that the real one lacks, and can choose the wrong order."], "structure": {"cell": {"a": 11.923}, "sites": [["Hf", "24e", 0.3039, 0, 0], ["Co", "4a", 0, 0, 0], ["Co", "24d", 0, 0.25, 0.25], ["Al", "32f", 0.1183, 0.1183, 0.1183], ["Al", "32f", 0.3337, 0.3337, 0.3337]], "relaxed_in": "r²SCAN", "starting_structure": "a calculated one from the Materials Project"}, "values": {"plasma_frequency_eV": 2.22, "rms_fermi_velocity_1e5_m_per_s": 2.17, "resistivity_times_mean_free_path_1e-16_ohm_m2": 25.9, "spin_polarisation_of_current_percent": 13}, "ground_state": {"method": "r²SCAN", "program": "dft", "energy_above_hull_meV_per_atom": 0, "magnetic_order": "ferrimagnetic"}, "notes_on_the_results": {"notes": ["The mean plasma frequency is 1.66 eV for the majority spin and 1.46 eV for the minority spin, which add in squares. In these sums the two spins have 0.15 and 0.43 states per eV and atom, with root-mean-square velocities of 3.18 and 1.67 × 10⁵ m/s. With one relaxation time, the current's spin polarisation is 13%, in favour of the majority spin."]}, "run_times": {"this_property": ["r²SCAN single point with band energies, 9 runs (29 atoms, 6×6×6 k-mesh, spin-polarised): from 21 s (bands at 16 k-points) to 1.9 min (bands at 320 k-points) on 16 vCPUs (AMD EPYC), summing to 12 min.", "BoltzTraP2, band interpolation and Boltzmann transport, 5 runs (29 atoms): from 5 s (18 bands, 16 irreducible k-points) to 9 s (19 bands, 328 irreducible k-points) on 4 vCPUs (AMD EPYC), summing to 30 s.", "Together these used 3.2 vCPU-hours."]}}